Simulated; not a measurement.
{"step": "AlH3Cl* + ZrCl3* → ZrHCl3* + AlH2Cl*", "face": "D0₂₃-ZrAl₃(110)", "about": "Part of a network of reactions for the thermal atomic layer deposition of ZrAl3 on itself. The slab was cut from the crystal at rev-vdW-DF2's lattice (a = 4.007, c = 17.296 Å), and is 8.6 Å thick, with its lowest 57% of atoms held and Al outermost. In rev-vdW-DF2 it had the lowest surface energy of 26 endings of 5 low-index faces that aren't polar, each in its smallest cell, at chemical potentials midway between those of the film's equilibria with its two neighbouring solids. In rev-vdW-DF2's tests of this slab with Cl, CO and an adatom, a finer k-mesh than the energies' moved an energy of adsorption by up to 0.03 eV (1.9%), a wider cell (where the site was the same) by 0.01 eV (0.7%), and more held layers by 0.05 eV (3.6%), where the percentages are of those energies' mean size. The film is taken to be this form of the crystal, though it may grow in another, or be amorphous.", "method": "Plane-wave PAW DFT in our DFT code. rev-vdW-DF2 made the structures and vibrations, from starts that learned potentials proposed, and r²SCAN+rVV10, optB88-vdW and RPBE are single points on those structures. optB88-vdW is close kin to rev-vdW-DF2, so their agreement shows little, and RPBE has no dispersion, so it binds large fragments too weakly. A star marks what is adsorbed. Each fragment is alone in its cell on a clean face, where a film that grows is crowded and rough. Energies are electronic, with no zero-point energy unless they say so. The slab is Al66Zr18, with its lowest 48 atoms held, in a cell of 1.47 nm² by 25 Å, with a dipole correction. Its k-mesh is 2×2 shifted for structures and 3×3 shifted for energies, which are extrapolated from a Gaussian smearing of 0.2 eV. Each energy had a search for lower electronic states. rev-vdW-DF2's also tested for a magnet, and the other methods have spin only where it found one. Wavenumbers are with the slab held still, so by the reduced mass the stretch of a bond to one of its atoms is too low, by up to about half where that atom is much the lighter. Reactants and products are each at their lowest found, and apart, from runs that aren't among those timed here. Atoms count as bonded within 1.22 times the sum of their covalent radii plus 0.1 Å, and hollows of different stacking aren't told apart.", "search": "The learned potential PET-MAD began 18 scans and 40 guesses with the bonds half made, and refined the lowest, which it also tried at 24 other places. Another learned potential climbed from 32 copies of the lowest tops. DFT tried 2 of the lowest paths, and a lower one may exist. Moves between sites and conformers are taken to be faster than the step. One calculator jumped between all these structures, which is the likely cause of any warning on its trajectory's energy.", "known_errors": ["Against 15 barriers of small molecules on Ru, Rh, Ir and NiAl, derived from measurements (three are those of functionals that match molecular beams, one of them RPBE), the mean absolute error was 0.41 eV (46% of the mean size) in rev-vdW-DF2, 0.50 (55%) in r²SCAN+rVV10, 0.35 (39%) in optB88-vdW and 0.16 (18%) in RPBE. On average rev-vdW-DF2 put the 7 from the gas 0.56 eV (77%) too low, the 5 splittings on the surface 0.29 eV (31%) too low and the 3 recombinations 0.28 eV (22%) too high. In rev-vdW-DF2, 29 differences between them of over 0.2 eV (0.87 on average) were 58% off, and 86% had the right sign. So rev-vdW-DF2 missed our pass mark (0.2 eV and 25%, with differences under 50% off and 85% right in sign). RPBE met it. Trends between faces are barely tested. No measured case had a halogen, a precursor or a large ligand, or was on Mo or a silicide.", "In all 26 whole reactions that were checked against tabulated enthalpies (of metal halides, carbonyls and RuO₄), all four methods put the way from the gaseous precursor to the film too far uphill, by a mean 1.6 to 1.9 eV a molecule (47% to 57% of the mean size). Their spread doesn't show this error, and how it's shared among the steps is unknown.", "A random 162 steps were searched again on PET-MAD alone, about three times as hard and from another seed. In rev-vdW-DF2 its top was over 0.1 eV lower (about 14% of a typical barrier) in 24, and that much higher in 11. Only 10 of the lower ones were converged saddles that lead to the products, and those were at most 0.5 eV lower.", "As a test of the program alone, VASP made r²SCAN+rVV10 single points on the same structures for 1099 steps of smaller fragments without spin. Its barriers differed from our DFT code's by a mean 0.004 eV (0.6% of their mean size), and by at most 0.03."], "outcome": "The top is a saddle that was converged on DFT's forces, with a negative curvature along its mode. DFT relaxations from its two sides gave the structures before and after it. Those could stop at 0.05 eV/Å, so either may be a shelf and no true minimum.", "top_above_the_reactants_eV": {"rev-vdW-DF2": 0.12, "r²SCAN+rVV10": 0.06, "optB88-vdW": 0.12, "RPBE": 0.07, "range": "0.06 eV, of values near zero (0.06 eV without RPBE)"}, "reaction_energy_eV": {"rev-vdW-DF2": -0.83, "r²SCAN+rVV10": -0.95, "optB88-vdW": -0.86, "RPBE": -0.88, "range": "0.12 eV, 14% of their mean size (0.12 eV without RPBE)", "signs": "agree"}, "rates": {"about": "By transition-state theory, at kT/h over the highest in free energy of the top and the two sides, with no tunnelling, diffusion or count of equivalent paths. Where two fragments meet, a constant is per site, and is to be multiplied by both coverages. The adsorbate's atoms vibrate harmonically on a rigid slab, with imaginary modes and those under 50 cm⁻¹ raised to that, which understates the entropy of what is loosely bound.", "°C": [200, 300, 400], "forward": {"rev-vdW-DF2_zero_point_change_to_the_top_eV": -0.05, "rev-vdW-DF2_prefactor_over_the_top_at_300_°C_per_s": "1.3e+13", "log10_rate_constant_per_s": {"rev-vdW-DF2": [12.2, 12.4, 12.6], "r²SCAN+rVV10": [12.9, 13.0, 13.0], "optB88-vdW": [12.3, 12.5, 12.6], "RPBE": [12.8, 12.9, 13.0], "range": [0.7, 0.6, 0.4], "range_without_RPBE": [0.7, 0.6, 0.4]}}, "backward": {"rev-vdW-DF2_zero_point_change_to_the_top_eV": -0.08, "rev-vdW-DF2_prefactor_over_the_top_at_300_°C_per_s": "1.3e+13", "log10_rate_constant_per_s": {"rev-vdW-DF2": [3.7, 5.4, 6.6], "r²SCAN+rVV10": [3.2, 5.0, 6.2], "optB88-vdW": [3.5, 5.2, 6.5], "RPBE": [3.8, 5.5, 6.7], "range": [0.6, 0.5, 0.5], "range_without_RPBE": [0.5, 0.4, 0.4]}}}, "in_rev-vdW-DF2": {"apart": {"AlH3Cl*": "Al to 4 Al and 1 Zr; Cl to 1 Al; H to 1 Al (×3)", "ZrCl3*": "Zr to 4 Al and 1 Zr; Cl to 1 Al (×3)", "AlH2Cl*": "Al to 2 Al and 1 Zr; H to 1 Al (×2)", "ZrHCl3*": "Zr to 4 Al and 1 Zr; Cl to 1 Al (×3); H to 1 Al"}, "along_the_path": {"before": {"eV_against_the_top_on_the_structures_mesh": -0.02, "parting_Al1–H4_Å": 1.86, "forming_H4–Zr6_Å": 3.34, "bonded": "Al to 4 Al and 1 Zr; Cl to 1 Al (×3); H to 1 Al (×3); Zr to 5 Al"}, "top": {"eV_against_the_top_on_the_structures_mesh": 0.0, "parting_Al1–H4_Å": 2.06, "forming_H4–Zr6_Å": 3.01, "bonded": "Al to 4 Al and 1 Zr; Cl to 1 Al (×3); H to 1 Al (×3); Zr to 5 Al"}, "after": {"eV_against_the_top_on_the_structures_mesh": -0.66, "parting_Al1–H4_Å": 3.46, "forming_H4–Zr6_Å": 1.99, "bonded": "Al to 3 Al and 1 Zr; H to 1 Al (×3); Zr to 5 Al; Cl to 1 Al (×3)"}}, "at_the_top": {"bonds_to_the_slab_Å": {"Al1–Al(s)": [2.72, 2.78, 2.8, 2.99], "Al1–Zr(s)": [2.82], "Cl2–Al(s)": [2.49], "H3–Al(s)": [1.84], "H4–Al(s)": [1.72], "H5–Al(s)": [1.79], "Zr6–Al(s)": [2.89, 2.91, 3.1, 3.1, 3.29], "Cl7–Al(s)": [2.42], "Cl8–Al(s)": [2.4]}, "own_bonds_Å": {"Al1–Cl2": 2.31, "Al1–H3": 1.77, "Al1–H5": 1.82, "Zr6–Cl7": 2.53, "Zr6–Cl8": 2.55, "Zr6–Cl9": 2.36}, "bader_charge_e": -2.26, "bader_charges_e": {"Al1": 1.43, "Cl2": -0.86, "H3": -0.8, "H4": -0.75, "H5": -0.81, "Zr6": 1.64, "Cl7": -0.75, "Cl8": -0.76, "Cl9": -0.61}, "work_function_eV": {"clean": 4.21, "with_it": 4.74}, "d_band_centre_of_the_bonded_atoms_when_clean_eV": 1.24, "largest_move_of_a_slab_atom_Å": 0.24, "wavenumbers_cm-1": "260i 43 52 63 65 87 90 98 126 131 139 164 169 230 251 266 272 353 362 570 645 727 867 1048 1171 1210 1384", "structure_Å": "Al1 0.00 0.00 1.21; Cl2 -2.08 -0.10 2.20; H3 1.69 -0.11 1.74; H4 0.20 -2.01 1.65; H5 -0.09 1.80 1.47; Zr6 1.18 -4.84 1.51; Cl7 -1.17 -4.83 2.45; Cl8 1.37 -7.29 2.20; Cl9 2.68 -3.86 3.04; Zr(s) -0.02 -0.16 -1.60; Al(s) 2.43 -0.50 0.10; Al(s) 0.40 -2.48 0.01; Al(s) -2.61 0.34 -0.19; Al(s) -0.55 2.38 -0.16; Al(s) 0.96 -5.11 -1.35; Al(s) -1.55 -4.63 0.07; Al(s) 1.60 -7.64 -0.16; Al(s) 3.58 -5.61 -0.29"}}, "run_times": ["a search for a fragment's poses with the learned potential PET-MAD (89 atoms): 248 s on 16 vCPUs (AMD EPYC).", "a search for a step's saddles with the learned potential PET-MAD (93 atoms): 2,069 s on 16 vCPUs (Intel Xeon).", "rev-vdW-DF2 search for a saddle and its ends in our DFT code, with the learned potential PET-MAD choosing the steps, 2 runs (93 atoms): 443 to 561 s each on 16 vCPUs (AMD EPYC, Intel Xeon).", "rev-vdW-DF2 relaxation of a slab in our DFT code (84 atoms): 34 s on 16 vCPUs (Intel Xeon).", "rev-vdW-DF2 single point on a slab in our DFT code, with a search for lower electronic states, 3 runs (84 to 93 atoms): 63 to 369 s each on 16 vCPUs (AMD EPYC, Intel Xeon).", "r²SCAN+rVV10 single point on a slab in our DFT code, with a search for lower electronic states, 2 runs (84 to 93 atoms): 99 to 193 s each on 16 vCPUs (AMD EPYC, Intel Xeon).", "optB88-vdW single point on a slab in our DFT code, with a search for lower electronic states, 2 runs (84 to 93 atoms): 46 to 56 s each on 16 vCPUs (AMD EPYC).", "RPBE single point on a slab in our DFT code, with a search for lower electronic states, 2 runs (84 to 93 atoms): 31 to 45 s each on 16 vCPUs (AMD EPYC, Intel Xeon).", "searches for saddles and their ends with a learned potential, and not DFT (93 atoms): 12 s on one shared H100.", "rev-vdW-DF2 force constants of an adsorbate by finite differences in our DFT code, 2 runs (93 atoms): 377 to 622 s each on 16 vCPUs (AMD EPYC, Intel Xeon)."]}